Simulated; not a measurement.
{"material": "amorphous SiO₂/largely crystalline HfO₂ with an oxide layer of 50% Al and 50% Ca, at 3.6×10¹⁴ cations/cm²", "family": "thinner and thicker dipole layers between amorphous silica and largely crystalline hafnia", "design": {"dopant": "Al", "codopant": "Ca", "share": 50, "cations": 4}, "added_cations_1e14_per_cm2": {"Al": 1.81, "Ca": 1.81}, "method": "Learned potentials made this structure. NEP89 quenched the two films, and PET-MAD relaxed them, and then, with every mass set to 25 u, melted the middle of the stack at 5000 K, held it at 3200 K for 4.5 ps, cooled it to 1400 K in 9 ps and then to 100 K, and relaxed it. r²SCAN at 500 eV (PAW, Γ point, dipole correction) then relaxed it for up to 12 steps, towards 0.12 eV/Å. Atoms tagged 0 stayed where the potentials put them, and those tagged 2 moved as one body. The undoped stacks' and crystalline oxides' values were calculated beforehand in the DFT code, with the same PAW files. A threshold shift is the vacuum step of a blank, which is the same stack with a layer of HfO₂, less this stack's. The blank's layer has as many cations as this one. What HSE06 adds to the blank is taken from a blank with eight. No cell was tested for whether bonds still join the silica to the hafnia.", "check_against_measurements": "At this dose the method failed its check. With La, Al and Y, mean shifts from the blank were 0.165 V off, where predicting no shift gives 0.166, though the three came out in the measured order. From the stack with no layer, which wasn't the check's zero, they were 0.05 V off. The measured values were interpolated or scaled from other doses, and the other elements and quantities are unchecked at this one. Measured with Al alone, in other stacks: +40 mV for each 10¹⁴/cm² (Suarez-Segovia et al., IEEE Electron Device Letters), and +0.12 V for 0.56 nm of its oxide (Zheng et al., IEEE Transactions on Electron Devices, 2022). No measured shift was compared for Ca.", "limits": "There is no silicon channel, gate metal or fixed charge, and the layer was put at the interface by hand. The potentials have no explicit long-range electrostatics. PET-MAD's energies favour large dipoles more than r²SCAN's do, so it probably exaggerates differences between layers. The slab's free faces can set its gap. The melt's height is fixed by an assumed volume for each oxide, which the added thickness mostly repeats.", "note": "This is one small glass. Its step scatters from glass to glass by 0.6 to 1.2 V, depending on the layer, so only the mean of many is a prediction. A state's shares are as the DFT code divides it among the atoms, and another division would give other shares.", "zero_of_the_shifts": "The blank only adds HfO₂ to HfO₂, which should shift nothing, yet its vacuum step lies 0.21 ± 0.05 V from that of the stack with no layer, for an unknown cause. So the zero of these shifts is unsure by about that much, and those from the blank were mostly more negative than the measured ones.", "threshold_shift_of_all_cells_V": {"mean": -0.305, "standard_error": 0.076, "cells": 128, "mean_from_the_stack_with_no_layer": -0.091}, "r2SCAN": {"vacuum_step_hafnia_less_silica_eV": -0.461, "slab_gap_eV": 3.822, "highest_filled_state_shares": {"Si": 0.01, "O": 0.95, "Hf": 0.04, "Al": 0.01, "Ca": 0.0}, "lowest_empty_state_shares": {"Si": 0.0, "O": 0.46, "Hf": 0.54, "Al": 0.0, "Ca": 0.0}, "threshold_shift_V": -0.94, "largest_force_left_eV_per_angstrom": 0.118, "dopants": {"Al": {"effective_coordination_number": 3.89, "oxygen_bond_angstrom": 1.754, "share_of_its_oxygens_on_Si": 0.29, "share_of_its_oxygens_on_Hf": 0.71}, "Ca": {"effective_coordination_number": 4.87, "oxygen_bond_angstrom": 2.388, "share_of_its_oxygens_on_Si": 0.85, "share_of_its_oxygens_on_Hf": 0.46}}, "Si_O_Si_bridges": 40, "oxygens_on_one_Si": 16, "O_O_bonds": 0}, "structure_from_the_learned_potentials": {"cell_angstrom": [10.5, 10.5, 28.0], "elements": "Si O O Si Si Si Si O O Si Si O Si O O O O O O Si O O Si O O O O Si O Si O Si O O O O O O Si O O O Si O Si O Si Si O Si O Si Si O O Si O O O O O O O Si O Si O O O O O O O O O Hf Hf Hf O O O Hf O Hf O Hf O Hf Hf Hf O O O Hf O O Hf Hf O O Hf Hf O O O Hf O O Hf O O Hf O O O O O Hf Hf O O Hf O O Hf O O Hf Hf O O O O O O O O O O O Hf O O O Al O O O Ca O Ca O Al", "tags": "000110000011010101110110011001011111011101001111100011011110010010101010121212222212222122112112112121211122111211212122112212222111211211211122111111111", "positions_angstrom": [[0.76, 0.581, 6.148], [4.452, 4.374, 8.314], [8.65, 3.185, 7.037], [6.528, 6.227, 14.58], [9.971, 4.574, 10.803], [4.683, 7.5, 6.847], [5.706, 1.906, 6.24], [0.191, 9.733, 6.854], [2.17, 0.05, 5.495], [8.631, 1.666, 6.448], [5.488, 8.682, 13.338], [6.154, 8.432, 11.85], [9.533, 9.768, 7.997], [3.973, 7.967, 13.708], [4.379, 6.017, 6.234], [2.411, 6.015, 14.644], [1.183, 1.844, 7.073], [0.665, 0.372, 11.985], [8.611, 3.859, 11.415], [7.938, 2.507, 12.005], [5.341, 3.475, 5.976], [5.524, 9.817, 9.487], [8.577, 3.97, 14.66], [3.704, 10.429, 7.75], [3.813, 7.754, 8.203], [5.159, 10.233, 13.336], [10.137, 6.235, 10.955], [9.352, 4.511, 7.641], [2.787, 3.875, 6.337], [3.124, 7.435, 15.036], [4.206, 8.718, 5.857], [9.215, 10.487, 15.269], [10.125, 10.301, 9.438], [7.69, 0.41, 15.238], [0.769, 3.903, 11.423], [8.106, 2.759, 13.615], [7.197, 1.58, 5.697], [7.967, 4.875, 18.414], [3.29, 4.262, 9.45], [7.906, 5.405, 14.268], [8.646, 0.603, 7.69], [4.047, 3.877, 10.86], [1.56, 3.396, 7.284], [2.054, 3.38, 8.83], [3.012, 7.345, 9.554], [4.633, 4.57, 16.176], [0.405, 7.648, 11.12], [4.714, 2.411, 11.335], [4.214, 7.692, 10.607], [7.62, 7.162, 7.996], [9.89, 1.242, 5.454], [4.726, 0.668, 8.78], [5.738, 8.373, 10.279], [6.331, 2.416, 11.572], [8.622, 8.436, 7.993], [9.874, 10.47, 11.044], [6.82, 7.356, 9.496], [3.818, 2.045, 12.616], [5.39, 5.655, 13.636], [9.582, 4.357, 9.237], [0.354, 4.46, 7.005], [9.767, 8.828, 11.341], [4.675, 0.869, 5.52], [4.265, 4.461, 6.689], [8.708, 1.094, 11.469], [3.661, 10.243, 6.125], [2.748, 5.755, 9.774], [8.454, 5.859, 7.412], [1.358, 7.814, 12.44], [5.608, 1.663, 7.857], [4.234, 1.499, 10.057], [6.298, 7.531, 7.109], [2.281, 5.052, 17.64], [6.588, 1.464, 22.543], [4.71, 1.802, 15.297], [5.15, 1.463, 21.017], [6.233, 0.916, 16.509], [10.405, 4.958, 21.013], [6.262, 10.212, 20.73], [9.033, 4.957, 22.481], [3.736, 6.718, 20.538], [10.4, 1.462, 21.014], [10.267, 1.223, 15.081], [5.147, 8.464, 21.023], [3.734, 10.216, 20.535], [7.735, 10.211, 22.115], [8.994, 3.203, 20.53], [6.15, 4.463, 17.388], [7.738, 6.71, 22.116], [7.738, 3.208, 22.113], [6.516, 7.925, 14.376], [3.972, 7.333, 16.408], [3.776, 8.468, 22.495], [1.088, 4.971, 15.83], [5.774, 2.541, 17.613], [8.988, 6.713, 20.531], [5.888, 8.287, 17.013], [8.484, 9.89, 18.458], [1.336, 8.463, 22.542], [10.467, 4.773, 18.965], [2.485, 6.713, 22.12], [9.119, 3.113, 18.136], [6.271, 3.211, 20.722], [8.256, 1.354, 17.979], [7.788, 7.906, 17.935], [1.664, 3.379, 18.666], [1.021, 3.21, 20.722], [6.594, 4.959, 22.543], [1.455, 1.501, 16.118], [2.88, 2.338, 17.476], [2.313, 0.527, 14.305], [2.487, 3.21, 22.116], [4.987, 8.032, 18.748], [10.464, 6.545, 16.762], [1.014, 6.712, 20.729], [6.573, 10.034, 17.975], [1.012, 10.214, 20.729], [3.571, 6.598, 18.388], [2.483, 10.214, 22.119], [9.028, 8.462, 22.486], [10.081, 8.448, 18.882], [1.073, 9.49, 13.52], [3.778, 1.463, 22.492], [3.743, 3.209, 20.534], [9.144, 6.516, 18.374], [6.263, 6.713, 20.732], [1.341, 4.96, 22.542], [10.399, 8.463, 21.015], [5.154, 4.96, 21.019], [1.606, 10.396, 17.146], [1.825, 8.434, 15.236], [6.504, 6.3, 16.241], [8.984, 10.213, 20.528], [5.009, 5.124, 18.897], [5.113, 9.818, 16.04], [6.588, 8.462, 22.546], [0.403, 3.259, 16.949], [9.758, 9.402, 14.176], [1.336, 1.466, 22.544], [2.102, 7.852, 18.461], [0.883, 8.598, 17.2], [2.284, 3.236, 15.12], [3.782, 4.961, 22.488], [9.028, 1.457, 22.488], [3.833, 3.09, 16.113], [9.528, 9.72, 16.702], [0.187, 1.886, 18.933], [1.524, 7.943, 9.881], [3.617, 5.846, 12.513], [10.197, 4.24, 14.554], [1.272, 2.499, 12.983], [8.131, 3.568, 16.194], [4.063, 0.898, 13.962]]}, "structure_after_r2SCAN": {"cell_angstrom": [10.5, 10.5, 28.0], "elements": "Si O O Si Si Si Si O O Si Si O Si O O O O O O Si O O Si O O O O Si O Si O Si O O O O O O Si O O O Si O Si O Si Si O Si O Si Si O O Si O O O O O O O Si O Si O O O O O O O O O Hf Hf Hf O O O Hf O Hf O Hf O Hf Hf Hf O O O Hf O O Hf Hf O O Hf Hf O O O Hf O O Hf O O Hf O O O O O Hf Hf O O Hf O O Hf O O Hf Hf O O O O O O O O O O O Hf O O O Al O O O Ca O Ca O Al", "tags": "000110000011010101110110011001011111011101001111100011011110010010101010121212222212222122112112112121211122111211212122112212222111211211211122111111111", "positions_angstrom": [[0.76, 0.581, 6.148], [4.452, 4.374, 8.314], [8.65, 3.185, 7.037], [6.645, 6.042, 14.423], [10.022, 4.505, 10.792], [4.683, 7.5, 6.847], [5.706, 1.906, 6.24], [0.191, 9.733, 6.854], [2.17, 0.05, 5.495], [8.631, 1.666, 6.448], [5.57, 8.534, 13.262], [6.25, 8.297, 11.782], [9.533, 9.768, 7.997], [4.066, 7.797, 13.595], [4.379, 6.017, 6.234], [2.507, 5.814, 14.485], [1.183, 1.844, 7.073], [0.697, 0.262, 11.936], [8.692, 3.737, 11.395], [7.975, 2.387, 11.922], [5.341, 3.475, 5.976], [5.556, 9.82, 9.467], [8.679, 3.783, 14.52], [3.704, 10.429, 7.75], [3.813, 7.754, 8.203], [5.222, 10.082, 13.178], [10.153, 6.156, 10.963], [9.352, 4.511, 7.641], [2.787, 3.875, 6.337], [3.211, 7.232, 14.896], [4.206, 8.718, 5.857], [9.293, 10.222, 15.104], [10.181, 10.283, 9.4], [7.782, 0.187, 15.066], [0.852, 3.844, 11.351], [8.129, 2.572, 13.529], [7.197, 1.58, 5.697], [8.076, 4.617, 18.258], [3.299, 4.243, 9.454], [8.03, 5.224, 14.114], [8.646, 0.603, 7.69], [4.085, 3.825, 10.836], [1.56, 3.396, 7.284], [2.054, 3.38, 8.83], [3.014, 7.34, 9.548], [4.758, 4.339, 15.984], [0.417, 7.569, 11.046], [4.753, 2.362, 11.299], [4.2, 7.756, 10.589], [7.62, 7.162, 7.996], [9.89, 1.242, 5.454], [4.726, 0.668, 8.78], [5.751, 8.361, 10.247], [6.374, 2.348, 11.458], [8.622, 8.436, 7.993], [9.908, 10.378, 11.003], [6.811, 7.324, 9.467], [3.888, 1.959, 12.575], [5.518, 5.505, 13.451], [9.582, 4.357, 9.237], [0.354, 4.46, 7.005], [9.772, 8.735, 11.236], [4.675, 0.869, 5.52], [4.265, 4.461, 6.689], [8.721, 0.977, 11.389], [3.661, 10.243, 6.125], [2.816, 5.744, 9.832], [8.454, 5.859, 7.412], [1.438, 7.737, 12.31], [5.608, 1.663, 7.857], [4.198, 1.473, 10.039], [6.298, 7.531, 7.109], [2.398, 4.784, 17.453], [6.703, 1.168, 22.356], [4.832, 1.602, 15.164], [5.265, 1.167, 20.83], [6.336, 0.683, 16.358], [10.521, 4.663, 20.826], [6.377, 9.916, 20.544], [9.148, 4.661, 22.294], [3.852, 6.423, 20.351], [10.515, 1.167, 20.828], [10.384, 0.93, 14.905], [5.263, 8.168, 20.836], [3.85, 9.92, 20.348], [7.85, 9.916, 21.928], [9.11, 2.907, 20.343], [6.26, 4.221, 17.212], [7.853, 6.415, 21.929], [7.854, 2.912, 21.926], [6.608, 7.75, 14.282], [4.082, 7.095, 16.244], [3.892, 8.172, 22.308], [1.196, 4.738, 15.683], [5.913, 2.304, 17.466], [9.103, 6.417, 20.344], [6.0, 8.051, 16.83], [8.586, 9.624, 18.286], [1.451, 8.168, 22.356], [10.586, 4.495, 18.781], [2.6, 6.417, 21.933], [9.227, 2.85, 17.969], [6.386, 2.915, 20.535], [8.379, 1.086, 17.781], [7.893, 7.646, 17.772], [1.776, 3.118, 18.504], [1.137, 2.915, 20.535], [6.709, 4.663, 22.356], [1.552, 1.25, 15.989], [2.995, 2.086, 17.305], [2.431, 0.33, 14.193], [2.602, 2.915, 21.93], [5.108, 7.758, 18.568], [10.578, 6.287, 16.592], [1.13, 6.417, 20.542], [6.681, 9.781, 17.791], [1.128, 9.918, 20.542], [3.695, 6.33, 18.213], [2.598, 9.918, 21.932], [9.144, 8.167, 22.299], [10.189, 8.18, 18.701], [1.144, 9.355, 13.446], [3.893, 1.168, 22.305], [3.859, 2.914, 20.347], [9.239, 6.251, 18.198], [6.378, 6.418, 20.545], [1.457, 4.664, 22.356], [10.514, 8.168, 20.828], [5.27, 4.664, 20.832], [1.701, 10.142, 17.0], [1.91, 8.219, 15.096], [6.622, 6.064, 16.08], [9.1, 9.918, 20.342], [5.116, 4.845, 18.718], [5.212, 9.584, 15.85], [6.704, 8.166, 22.359], [0.506, 3.01, 16.777], [9.809, 9.131, 14.008], [1.451, 1.17, 22.357], [2.204, 7.555, 18.271], [0.986, 8.345, 17.049], [2.38, 3.018, 14.973], [3.897, 4.666, 22.301], [9.144, 1.162, 22.301], [3.924, 2.88, 15.953], [9.615, 9.452, 16.528], [0.313, 1.611, 18.73], [1.489, 7.874, 9.771], [3.699, 5.72, 12.397], [10.302, 3.991, 14.377], [1.299, 2.393, 12.908], [8.252, 3.366, 16.046], [4.148, 0.735, 13.836]]}, "run_times": ["melt and quench of 2 cells with the learned potential PET-MAD, 64 runs (153 atoms): 3,004 to 7,152 s each on 4 vCPUs (AMD EPYC).", "r²SCAN relaxation, 128 runs (153 atoms): 80 to 699 s each on 16 vCPUs (AMD EPYC, Intel Xeon).", "HSE06 single point, 4 runs (153 atoms): 375 to 753 s each on 16 vCPUs (AMD EPYC, Intel Xeon)."]}